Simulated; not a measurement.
{"formula": "Cs3LiF4", "space_group": "C2/m", "property": "band gap", "method": {"name": "HSE06, without phonons or spin–orbit coupling, but for the values that name the coupling", "program": "dft"}, "notes": ["Coordinates of k are in the reciprocal axes of the conventional cell."], "values": {"band_gap_eV": 7.78, "gap_type": "indirect", "valence_top_at": "zone-boundary point k = (1, 0, 0)", "conduction_bottom_at": "Γ", "least_direct_gap_eV": 7.82, "least_direct_gap_at": "Γ", "band_gap_with_spin_orbit_eV": 7.76}, "structure": {"cell": {"a": 13.677, "b": 6.038, "c": 8.869, "beta": 104.09}, "sites": [["Cs", "4i", 0.0721, 0, 0.7335], ["Cs", "4i", 0.1906, 0, 0.1485], ["Cs", "4i", 0.3672, 0, 0.5979], ["Li", "4i", 0.4198, 0, 0.0415], ["F", "4g", 0, 0.2681, 0], ["F", "4i", 0.1442, 0, 0.4526], ["F", "4i", 0.2956, 0, 0.8946], ["F", "4i", 0.4122, 0, 0.2528]], "relaxed_in": "r²SCAN", "starting_structure": "a calculated one from the Materials Project"}, "ground_state": {"method": "r²SCAN", "program": "dft", "energy_above_hull_meV_per_atom": 12, "band_gap_eV": 6.65, "magnetic_order": "none"}, "notes_on_the_results": {"notes": ["The gap with spin–orbit coupling is HSE06's, less the 0.02 eV that the coupling takes from the gap in r²SCAN on this structure."], "on_the_method": {"known_error": "In our tests on 19 halides to which it gave over 6 eV, HSE06 was 2 eV narrower than the measured gap on average."}}, "run_times": {"this_property": ["HSE06 single point with band energies (16 atoms, 15 k-points, bands at 5 k-points): 25 s on 16 vCPUs (Intel Xeon).", "r²SCAN+SOC single point with band energies (16 atoms, 30 k-points, with a search for the band edges over many further k-points): 8 s on 16 vCPUs (AMD EPYC).", "Together these used 8.8 vCPU-minutes.", "Of these, the runs added for a study of the band edges with spin–orbit coupling (methods run: r²SCAN+SOC) used 2.1 vCPU-minutes.", "A calculation may also rest on runs that weren't added for it."]}}